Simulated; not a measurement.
{"formula": "Cs2Se4S", "space_group": "P-1", "property": "spin–orbit splittings at the band edges", "method": {"name": "r²SCAN with spin–orbit coupling", "program": "dft", "known_error": "In our tests on 11 semiconductors with no atom heavier than tellurium, r²SCAN's split-off energies were typically 5% under the measured ones (in Carrier and Wei, arXiv:cond-mat/0403409), while its gaps are usually too narrow, and its spin splittings have had only one test against measurement (Sakano et al., arXiv:1205.3005)."}, "notes": ["The bands, and so the gap, were made self-consistent with spin–orbit coupling, with no atom moved.", "The crystal has an inversion, which with time reversal keeps every level twofold, so no band's spins are split.", "Coordinates of k are in the reciprocal axes of the conventional cell."], "caution": "The crystal's structure or ground state is in some doubt; see the notes after the results.", "structure": {"cell": {"a": 7.133, "b": 7.914, "c": 9.403, "alpha": 108.14, "beta": 103.15, "gamma": 100.7}, "sites": [["Cs", "2i", 0.218, 0.1802, 0.3673], ["Cs", "2i", 0.2588, 0.5767, 0.8033], ["Se", "2i", 0.0783, 0.2372, 0.9513], ["Se", "2i", 0.2542, 0.5117, 0.167], ["Se", "2i", 0.2405, 0.7849, 0.5002], ["Se", "2i", 0.4089, 0.066, 0.7198], ["S", "2i", 0.2913, 0.0603, 0.9222]], "relaxed_in": "r²SCAN+rVV10", "starting_structure": "a calculated one from the Alexandria database"}, "values": {"r²SCAN_gap_without_the_coupling_eV": 0.88, "r²SCAN_gap_with_the_coupling_eV": 0.88, "valence_top_at": "near k = (0.11, 0.15, −0.29)", "conduction_bottom_at": "near k = (0.19, −0.17, 0.17)", "valence_spin_splitting_meV": 0, "valence_spin_splitting_coefficient_α_eV_Å": 0, "conduction_spin_splitting_meV": 0, "conduction_spin_splitting_coefficient_α_eV_Å": 0}, "ground_state": {"method": "r²SCAN+rVV10", "program": "dft", "energy_above_hull_meV_per_atom": 30, "magnetic_order": "none"}, "notes_on_the_results": {"notes": ["Without the coupling, neither edge is a threefold level that lies clear of the other bands, so no split-off energy is given.", "The remaining notes are on the crystal's structure and ground state.", "The crystal's relaxation moved far from the starting structure.", "At its size, the gap in r²SCAN+rVV10 is typically 20 to 40% too narrow, by our tests, and can be under half the real one."]}, "run_times": {"this_property": ["r²SCAN single point (14 atoms, 36 k-points): 30 s on 4 vCPUs (Intel Xeon).", "r²SCAN single point (14 atoms, 96 k-points): 22 s on 16 vCPUs (Intel Xeon).", "r²SCAN single point with band energies, 2 runs (14 atoms, 60 k-points): 23 s (bands at 53 k-points) and 49 s (bands at 190 k-points) on 16 vCPUs (Intel Xeon).", "r²SCAN+SOC single point with band energies (14 atoms, 36 k-points, with a search for the band edges over many further k-points): 58 s on 16 vCPUs (Intel Xeon).", "Together these used 43 vCPU-minutes."]}}